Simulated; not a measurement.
{"material": "amorphous Hf₀.₉Sc₀.₁O₁.₉₅ on 4H-SiC", "family": "amorphous insulators on GaN and silicon carbide", "design": {"channel": "4H-SiC", "host": "Hf", "guest": "Sc", "share": 0.1, "nitrogen": 0}, "what": "one cell of amorphous Hf₀.₉Sc₀.₁O₁.₉₅", "formula": "Hf32Sc4O70", "method": "Quenched from the melt with the learned potential PET-MAD, which also gave the vibrations, and relaxed with its cell in r²SCAN (our DFT code). The gap with vibrations is from one snapshot, so its difference from the gap at rest is noisy. A gap is at Γ. It passes over one filled level for every 20 anions, and up to as many empty ones that are spread over fewer than ten atoms. The optical permittivity is from r²SCAN in VASP.", "check_against_measurements": {"summary": "Barriers for holes were compared with 18 photoemission values from three groups, mostly of simple oxides on GaN. A change of insulator within one group's values was 0.63 eV off, against 1.03 eV for predicting no change, but among the metal oxides alone it was hardly better than predicting no change. Barriers for electrons failed the same check (1.6 eV off, no better than no change), and oxynitrides, the interface's own dipole and the other properties are unchecked.", "properties": {"barrier for holes": {"bar": "missed, with an error in a change of 0.63 eV, where 0.5 was allowed and predicting no change gives 1.03", "least_change_taken_as_resolved": "0.65 eV"}}, "failed": {"barrier for electrons": "an error in a change of 1.63 eV, against a bar of 0.50 and 1.60 for predicting no change"}}, "known_limit": "Against 12 measured cases on GaN and SiC, ten of this method's conduction edges were within about 0.8 eV, as often high as low. MgO's was about 3 eV too low, and that of an oxide of Al and Ti 1.5 eV too high. So a change in the barrier for electrons between insulators was no better than predicting none.", "caveats": ["By our own rule, a cell is partly crystallised if its cations' strongest Bragg peak is over half a perfect crystal's. Glassy ones have 0.15 to 0.4 of it, and some lie between.", "The hybrid's gaps of these glasses can miss those of real films by about 2 eV either way. Silica's is 9.9 eV against a measured 8.9 (Afanas'ev and Stesmans, 2000), and MgO's barriers on GaN are 2.3 eV for holes and 0.1 for electrons, against a measured 1.2 and 2.8 (Supardan and colleagues, 2019)."], "quench_ps": 13.8, "partly_crystallised": false, "density_g_cm3": 8.853, "optical_permittivity_zz": 4.283, "gap_ev": {"r2scan": 4.67, "hse06": 5.823, "dielectric_dependent_pbe0": 6.429, "dielectric_dependent_pbe0_with_vibrations": 5.959}, "cations": {"Hf": {"anions_around": 6.531, "median_bond_angstrom": 2.11}, "Sc": {"anions_around": 6.5, "median_bond_angstrom": 2.146}}, "largest_force_left_ev_angstrom": 0.02, "structure_from_learned_potential": {"lattice_angstrom": [[10.964, 0.0, 0.0], [0.0, 10.964, 0.0], [0.0, 0.0, 10.964]], "sites_fractional": [["O", 0.5283, 0.2908, 0.6452], ["Sc", 0.2765, 0.7113, 0.0202], ["O", 0.0285, 0.4899, 0.6818], ["O", 0.3712, 0.3096, 0.8643], ["Hf", 0.7128, 0.2281, 0.2582], ["Hf", 0.4877, 0.5239, 0.2233], ["Hf", 0.8214, 0.1864, 0.527], ["Hf", 0.5898, 0.714, 0.4352], ["Hf", 0.8573, 0.4669, 0.604], ["Hf", 0.2918, 0.443, 0.7725], ["O", 0.1882, 0.6028, 0.3918], ["O", 0.559, 0.1001, 0.8814], ["O", 0.1219, 0.1261, 0.2448], ["O", 0.404, 0.7512, 0.8991], ["O", 0.9685, 0.5008, 0.4554], ["O", 0.0189, 0.7206, 0.5642], ["O", 0.1303, 0.3407, 0.8563], ["Hf", 0.8282, 0.7589, 0.8465], ["O", 0.1399, 0.8484, 0.0156], ["O", 0.0937, 0.387, 0.1217], ["O", 0.5502, 0.7136, 0.2263], ["O", 0.0367, 0.084, 0.7666], ["O", 0.7174, 0.8652, 0.2251], ["Hf", 0.6451, 0.2368, 0.7792], ["O", 0.0033, 0.2511, 0.5475], ["O", 0.1718, 0.3658, 0.3601], ["O", 0.8199, 0.5899, 0.1211], ["O", 0.6648, 0.4786, 0.6046], ["O", 0.234, 0.5942, 0.6426], ["O", 0.0548, 0.1615, 0.9891], ["O", 0.21, 0.8027, 0.7627], ["O", 0.6054, 0.0841, 0.1947], ["Hf", 0.2907, 0.2288, 0.2909], ["Hf", 0.8635, 0.9619, 0.2658], ["Hf", 0.5838, 0.3744, 0.4672], ["O", 0.978, 0.8357, 0.7608], ["O", 0.139, 0.9332, 0.5076], ["O", 0.5017, 0.5478, 0.4098], ["O", 0.3642, 0.0397, 0.279], ["Hf", 0.1001, 0.101, 0.584], ["O", 0.7941, 0.1535, 0.8824], ["Hf", 0.0868, 0.7711, 0.3952], ["O", 0.9877, 0.659, 0.2735], ["O", 0.8244, 0.3006, 0.6961], ["O", 0.8125, 0.6279, 0.7032], ["O", 0.9756, 0.6418, 0.8992], ["O", 0.9016, 0.386, 0.9435], ["Hf", 0.3728, 0.2049, 0.5866], ["Hf", 0.322, 0.9475, 0.4468], ["O", 0.7877, 0.3727, 0.4488], ["Sc", 0.9988, 0.2241, 0.1543], ["Hf", 0.1992, 0.5061, 0.2301], ["Hf", 0.3732, 0.7272, 0.6973], ["O", 0.4205, 0.2864, 0.421], ["O", 0.6902, 0.1079, 0.6489], ["Hf", 0.0818, 0.6694, 0.7323], ["Hf", 0.879, 0.8556, 0.5865], ["O", 0.6508, 0.1991, 0.4309], ["Hf", 0.4452, 0.9298, 0.9169], ["O", 0.3697, 0.8876, 0.0965], ["O", 0.3396, 0.7913, 0.5362], ["Hf", 0.1426, 0.4697, 0.5157], ["Sc", 0.1222, 0.9355, 0.8466], ["O", 0.2644, 0.3632, 0.6107], ["O", 0.0198, 0.9008, 0.197], ["O", 0.2455, 0.1364, 0.4611], ["Hf", 0.8603, 0.5226, 0.307], ["Hf", 0.2457, 0.197, 0.9298], ["O", 0.7458, 0.8788, 0.7355], ["O", 0.4702, 0.896, 0.7405], ["Hf", 0.7378, 0.424, 0.0315], ["O", 0.2057, 0.5716, 0.8778], ["O", 0.3368, 0.6167, 0.1631], ["Hf", 0.0602, 0.4824, 0.9642], ["Hf", 0.602, 0.9491, 0.6263], ["O", 0.281, 0.018, 0.9082], ["Hf", 0.9553, 0.2282, 0.8396], ["Hf", 0.6211, 0.5734, 0.752], ["Hf", 0.6832, 0.719, 0.0926], ["O", 0.6723, 0.6772, 0.9038], ["O", 0.1214, 0.6111, 0.0889], ["O", 0.8431, 0.0985, 0.1277], ["O", 0.8553, 0.1292, 0.3495], ["Hf", 0.6904, 0.0782, 0.0203], ["O", 0.4403, 0.5502, 0.7586], ["O", 0.9144, 0.0306, 0.5739], ["Hf", 0.205, 0.9754, 0.1627], ["O", 0.8475, 0.3567, 0.1975], ["O", 0.7412, 0.6257, 0.3849], ["O", 0.6117, 0.3852, 0.2766], ["O", 0.662, 0.4129, 0.8555], ["Hf", 0.5143, 0.9236, 0.2168], ["O", 0.3498, 0.3953, 0.211], ["O", 0.5578, 0.707, 0.6235], ["O", 0.2917, 0.172, 0.1004], ["O", 0.5974, 0.5383, 0.0771], ["O", 0.2268, 0.8537, 0.3006], ["O", 0.9207, 0.8582, 0.4058], ["O", 0.4529, 0.0412, 0.5525], ["Sc", 0.9909, 0.741, 0.0989], ["O", 0.5977, 0.9046, 0.0278], ["O", 0.2458, 0.1347, 0.6988], ["O", 0.8379, 0.819, 0.0194], ["O", 0.7072, 0.8579, 0.5059], ["O", 0.6666, 0.2614, 0.0643], ["O", 0.4994, 0.8725, 0.3893]]}, "structure_after_r2scan": {"lattice_angstrom": [[11.055, -0.072, -0.182], [-0.072, 10.598, 0.075], [-0.182, 0.075, 11.228]], "sites_fractional": [["O", 0.5248, 0.2851, 0.6521], ["Sc", 0.2743, 0.7197, 0.019], ["O", 0.0223, 0.4863, 0.6859], ["O", 0.3665, 0.3159, 0.8835], ["Hf", 0.7116, 0.2273, 0.258], ["Hf", 0.4867, 0.526, 0.2199], ["Hf", 0.8209, 0.1851, 0.5252], ["Hf", 0.5931, 0.7122, 0.4318], ["Hf", 0.8563, 0.4742, 0.6017], ["Hf", 0.2898, 0.443, 0.7776], ["O", 0.19, 0.5973, 0.4051], ["O", 0.5671, 0.1013, 0.8827], ["O", 0.1145, 0.1243, 0.2443], ["O", 0.4023, 0.7553, 0.9033], ["O", 0.966, 0.5115, 0.4606], ["O", 0.025, 0.7221, 0.5699], ["O", 0.1283, 0.3431, 0.861], ["Hf", 0.8325, 0.7672, 0.8463], ["O", 0.1368, 0.8618, 0.0139], ["O", 0.1074, 0.3835, 0.1174], ["O", 0.5528, 0.717, 0.2208], ["O", 0.0425, 0.1, 0.7563], ["O", 0.7256, 0.8641, 0.2185], ["Hf", 0.6536, 0.2302, 0.7742], ["O", 0.009, 0.2602, 0.5382], ["O", 0.1625, 0.3648, 0.3586], ["O", 0.8218, 0.6002, 0.1194], ["O", 0.6623, 0.4792, 0.601], ["O", 0.2295, 0.5889, 0.6507], ["O", 0.0547, 0.1538, 0.9891], ["O", 0.2124, 0.8074, 0.7657], ["O", 0.605, 0.0829, 0.1893], ["Hf", 0.2848, 0.2314, 0.2973], ["Hf", 0.8684, 0.9575, 0.2736], ["Hf", 0.5809, 0.3698, 0.4644], ["O", 0.9812, 0.8416, 0.7588], ["O", 0.1329, 0.9322, 0.4882], ["O", 0.5016, 0.5464, 0.4035], ["O", 0.3635, 0.0387, 0.284], ["Hf", 0.099, 0.0972, 0.574], ["O", 0.8005, 0.1475, 0.8859], ["Hf", 0.0874, 0.7643, 0.4], ["O", 0.0033, 0.6411, 0.2674], ["O", 0.831, 0.3002, 0.6948], ["O", 0.8137, 0.6412, 0.691], ["O", 0.9738, 0.6443, 0.8989], ["O", 0.9055, 0.3842, 0.9528], ["Hf", 0.371, 0.1959, 0.5899], ["Hf", 0.32, 0.9455, 0.4451], ["O", 0.7881, 0.3729, 0.4507], ["Sc", 0.9966, 0.2262, 0.148], ["Hf", 0.194, 0.5187, 0.2374], ["Hf", 0.3699, 0.7314, 0.7008], ["O", 0.4166, 0.2878, 0.4307], ["O", 0.694, 0.1057, 0.6452], ["Hf", 0.0823, 0.6705, 0.735], ["Hf", 0.8771, 0.8439, 0.5851], ["O", 0.6504, 0.1943, 0.4284], ["Hf", 0.4447, 0.9396, 0.9147], ["O", 0.365, 0.8961, 0.0939], ["O", 0.3308, 0.791, 0.542], ["Hf", 0.1336, 0.4528, 0.5189], ["Sc", 0.13, 0.9511, 0.8385], ["O", 0.2543, 0.3465, 0.6258], ["O", 0.0181, 0.8926, 0.2032], ["O", 0.2432, 0.1378, 0.4576], ["Hf", 0.8618, 0.5214, 0.3079], ["Hf", 0.2413, 0.2089, 0.9573], ["O", 0.748, 0.881, 0.7303], ["O", 0.4724, 0.9009, 0.7445], ["Hf", 0.738, 0.4312, 0.0221], ["O", 0.2072, 0.575, 0.8811], ["O", 0.334, 0.6236, 0.1653], ["Hf", 0.064, 0.4858, 0.9667], ["Hf", 0.6008, 0.9392, 0.6244], ["O", 0.2868, 0.0382, 0.9061], ["Hf", 0.9568, 0.2319, 0.8386], ["Hf", 0.6212, 0.5755, 0.7443], ["Hf", 0.6797, 0.7251, 0.0864], ["O", 0.6832, 0.668, 0.8986], ["O", 0.1217, 0.619, 0.0866], ["O", 0.8459, 0.1, 0.1349], ["O", 0.8498, 0.1252, 0.3549], ["Hf", 0.6996, 0.0735, 0.0229], ["O", 0.4425, 0.5521, 0.7579], ["O", 0.9174, 0.0254, 0.5698], ["Hf", 0.1995, 0.9725, 0.1674], ["O", 0.85, 0.3587, 0.2027], ["O", 0.7416, 0.625, 0.3786], ["O", 0.6073, 0.3817, 0.2782], ["O", 0.6694, 0.4124, 0.849], ["Hf", 0.506, 0.9234, 0.2163], ["O", 0.3445, 0.4003, 0.2228], ["O", 0.5561, 0.7174, 0.6199], ["O", 0.2901, 0.1695, 0.118], ["O", 0.5968, 0.5377, 0.0775], ["O", 0.2263, 0.8441, 0.3001], ["O", 0.9156, 0.8383, 0.4066], ["O", 0.4592, 0.0374, 0.5446], ["Sc", 0.9851, 0.742, 0.0968], ["O", 0.5924, 0.9016, 0.0284], ["O", 0.2519, 0.0835, 0.6757], ["O", 0.834, 0.8344, 0.0115], ["O", 0.7067, 0.8584, 0.5018], ["O", 0.6751, 0.2636, 0.0631], ["O", 0.4911, 0.8625, 0.3844]]}, "run_times": ["r²SCAN and HSE06 on the channel's crystal in our DFT code (8 atoms): 8 s on 16 vCPUs (Intel Xeon).", "melt, quench and vibrations of the glass with PET-MAD, 6 runs (106 atoms): 2,211 to 2,326 s each on 4 vCPUs (AMD EPYC).", "r²SCAN relaxation of the glass in our DFT code, 6 runs (106 atoms): 157 to 809 s each on 16 vCPUs (AMD EPYC, Intel Xeon).", "levels of the glass in our DFT code, once with HSE06 and twice with dielectric-dependent PBE0, 6 runs (106 atoms): 526 to 819 s each on 16 vCPUs (AMD EPYC, Intel Xeon).", "melt and quench of the insulator on the channel with PET-MAD, 10 runs (286 atoms): 603 to 2,320 s each on 16 vCPUs (AMD EPYC, Intel Xeon).", "r²SCAN relaxation of the stack in our DFT code, 10 runs (382 atoms): 383 to 850 s each on 16 vCPUs (AMD EPYC, Intel Xeon)."]}